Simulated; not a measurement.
{"formula": "Ti3NiIr2In2Al", "space_group": "Amm2", "property": "plasma frequency and Fermi velocity", "method": {"name": "r²SCAN", "program": "The DFT code and BoltzTraP2 26.3.1", "known_error": "In our tests on 28 metals, its plasma frequencies missed the measured ones by 13% in the median and were mostly too high, most of all in the magnets Fe and FeSn, at 1.7 and 2.6 times the measured."}, "notes": ["BoltzTraP2 interpolated the bands from 616 irreducible k-points. The sums over the Fermi surface are at 300 K, without spin–orbit coupling. The plasma frequency is Drude's, unscreened. All electrons are taken to have one mean free path λ, which isn't calculated. Correlations that make electrons heavier are left out."], "values": {"plasma_frequency_eV": 1.35, "rms_fermi_velocity_1e5_m_per_s": 2.4, "resistivity_times_mean_free_path_1e-16_ohm_m2": 67.2, "lowest_plasma_frequency_eV": 0.78, "highest_plasma_frequency_eV": 2.0, "resistivity_times_mean_free_path_along_best_axis_1e-16_ohm_m2": 33.0, "resistivity_times_mean_free_path_along_worst_axis_1e-16_ohm_m2": 164}, "structure": {"cell": {"a": 3.07, "b": 12.691, "c": 7.346}, "sites": [["Ti", "2a", 0, 0, 0], ["Ti", "4d", 0, 0.192, 0.3945], ["Ni", "2a", 0, 0, 0.5668], ["Ir", "4e", 0.5, 0.1623, 0.1055], ["In", "4e", 0.5, 0.1318, 0.7298], ["Al", "2b", 0.5, 0, 0.3234]], "relaxed_in": "r²SCAN", "starting_structure": "a calculated one from the Open Quantum Materials Database"}, "ground_state": {"method": "r²SCAN", "program": "dft", "energy_above_hull_meV_per_atom": 31, "magnetic_order": "none"}, "notes_on_the_results": {"notes": ["The plasma frequency is 2.00 eV along a, 0.91 along c and 0.78 along b, with a root mean square of 1.35. On their own k-mesh, these sums have 0.19 states per eV and atom at the Fermi level.", "The resistivity times λ is 33.0 × 10⁻¹⁶ Ω m² along a, 121 along c and 164 along b, with a harmonic mean of 67.2."]}, "run_times": {"this_property": ["r²SCAN single point with band energies (9 atoms, 294 k-points, bands at 100 k-points): 31 s on 4 vCPUs (AMD EPYC).", "r²SCAN single point with band energies, 4 runs (9 atoms, 294 k-points): from 19 s (bands at 254 k-points) to 27 s (bands at 616 k-points) on 16 vCPUs (AMD EPYC), summing to 90 s.", "BoltzTraP2, band interpolation and Boltzmann transport, 3 runs (9 atoms, 5 bands): from 4 s (100 irreducible k-points) to 5 s (616 irreducible k-points) on 4 vCPUs (AMD EPYC), summing to 13 s.", "Together these used 27 vCPU-minutes."]}}